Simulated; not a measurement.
{"formula": "Cu2AlBS4", "space_group": "I-4", "property": "Seebeck coefficient against doping and temperature", "of": {"carriers": "electrons"}, "method": {"name": "Boltzmann equation at a constant relaxation time, on HSE06's bands with spin–orbit coupling, as our own script fitted them to its levels and r²SCAN's", "program": "The DFT code and BoltzTraP2 26.3.1"}, "notes": ["BoltzTraP2 interpolated the bands from 274 k-points that symmetry leaves distinct, and misses further points near the edges by about 1 meV.", "Each mass is that of one parabolic band with as many electrons and the same conductivity or Seebeck coefficient.", "The values without an axis are for grains of all orientations side by side.", "While one sign of carrier conducts, the coefficient depends on how the relaxation time changes with energy, and not on its length. The second set of values has scattering in proportion to the density of states, which in doped crystals missed measurements by more, nearly always falling short, and sometimes had the wrong sign.", "Doping only moves the Fermi level in the static crystal's bands, which is crude at 10²¹ per cm³. Phonon drag and polarons are left out, and whether the crystal can be so doped or so heated isn't calculated.", "The remaining notes are on the crystal's structure and ground state.", "r²SCAN puts Cu's and Ag's filled d levels too high, so such a compound's gap is typically 0.6 to 1.1 eV too narrow, and can close."], "caution": "Some of these results are doubtful; see the notes after them.", "structure": {"cell": {"a": 5.122, "c": 9.85}, "sites": [["Cu", "2a", 0, 0, 0], ["Cu", "2c", 0, 0.5, 0.25], ["Al", "2b", 0, 0, 0.5], ["B", "2d", 0, 0.5, 0.75], ["S", "8g", 0.2192, 0.2794, 0.6362]], "relaxed_in": "r²SCAN", "starting_structure": "a calculated one, made by putting other elements into a structure from the Materials Project or the Crystallography Open Database and relaxing it with the learned potential PET-OMat"}, "values": {"net_doping_per_cm3": [1e+18, 1e+19, 1e+20, 1e+21], "seebeck_coefficient_microvolt_per_K": {"300 K": [-393, -204, -64, -43], "600 K": [-492, -297, -138, -79], "900 K": [-575, -379, -210, -109]}, "seebeck_coefficient_with_scattering_by_density_of_states_microvolt_per_K": {"300 K": [-343, -161, -36, -27], "600 K": [-432, -238, -68, -18], "900 K": [-485, -288, -106, -17]}, "seebeck_coefficient_by_axis_microvolt_per_K": {"a": {"300 K": [-392, -203, -63, -37], "600 K": [-488, -293, -130, -70], "900 K": [-563, -368, -196, -102]}, "c": {"300 K": [-396, -207, -68, -53], "600 K": [-505, -312, -163, -94], "900 K": [-607, -413, -246, -121]}}, "conductivity_over_relaxation_time_1e18_per_ohm_m_s": {"300 K": [0.063, 0.62, 6.0, 42], "600 K": [0.06, 0.6, 5.7, 41], "900 K": [0.055, 0.55, 5.2, 40]}, "conductivity_over_relaxation_time_by_axis_1e18_per_ohm_m_s": {"a": {"300 K": [0.073, 0.73, 6.9, 39], "600 K": [0.069, 0.69, 6.4, 38], "900 K": [0.062, 0.61, 5.6, 37]}, "c": {"300 K": [0.041, 0.41, 4.1, 48], "600 K": [0.042, 0.42, 4.2, 48], "900 K": [0.043, 0.43, 4.3, 46]}}, "fermi_level_above_the_conduction_band_bottom_eV": {"300 K": [-0.05, 0.02, 0.16, 0.43], "600 K": [-0.16, -0.04, 0.14, 0.42], "900 K": [-0.3, -0.12, 0.09, 0.4]}, "conductivity_mass_in_electron_masses": {"300 K": [0.45, 0.45, 0.47, 0.67], "600 K": [0.47, 0.47, 0.5, 0.68], "900 K": [0.51, 0.51, 0.54, 0.71]}, "seebeck_mass_in_electron_masses": {"300 K": [0.46, 0.46, 0.47, 1.4], "600 K": [0.49, 0.5, 0.59, 1.4], "900 K": [0.63, 0.64, 0.75, 1.3]}, "highest_power_factor_over_relaxation_time_1e10_W_per_m_K2_s": {"300 K": 9.1, "600 K": 26, "900 K": 47}, "doping_at_that_power_factor_per_cm3": {"300 K": 6e+20, "600 K": 8e+20, "900 K": 1e+21}, "seebeck_coefficient_at_that_power_factor_microvolt_per_K": {"300 K": -56, "600 K": -88, "900 K": -109}, "with_a_coefficient_of_at_least_100_microvolt_per_K": {"highest_power_factor_over_relaxation_time_1e10_W_per_m_K2_s": {"300 K": 2.9, "600 K": 25}, "doping_at_that_power_factor_per_cm3": {"300 K": 3e+19, "600 K": 5e+20}, "seebeck_coefficient_at_that_power_factor_microvolt_per_K": {"300 K": -132, "600 K": -100}}, "gap_of_these_bands_eV": 2.99}, "ground_state": {"method": "r²SCAN", "program": "dft", "energy_above_hull_meV_per_atom": 12, "magnetic_order": "none"}, "notes_on_the_results": {"notes": ["The bands are r²SCAN's, corrected by a fit to HSE06's own levels at 46 k-points. Near the edges the fit misses a point that is left out of it by about 2 meV, on average.", "The bands have a gap of 2.99 eV, against a gap of 2.14 eV in r²SCAN with spin–orbit coupling.", "Within 0.3 eV of their bottom, the conduction bands have minima at Γ (one valley).", "The highest power factor is sought among the dopings of 10¹⁷ to 10²¹ per cm³ that give the coefficient the carriers' own sign, and leave the Fermi level within 0.5 eV of the gap. At 900 K it is still rising at one of those limits. At 300 and 600 K its coefficient is under 100 μV/K in size, so the carriers' own conduction of heat would leave a poor thermoelectric."], "on_the_method": {"known_error": "In our only tests with gaps over 1 eV in r²SCAN, on three oxides and TiCoSb, whose gaps reach 2.2 eV, it fell short of all 14 measured coefficients, typically by a third."}}, "run_times": {"this_property": ["r²SCAN+SOC single point with band energies, 4 runs (8 atoms, 75 k-points): from 9 s (bands at 40 k-points) to 24 s (bands at 142 k-points) on 16 vCPUs (AMD EPYC), summing to 63 s.", "r²SCAN+SOC single point with band energies, 2 runs (8 atoms, 75 k-points): 16 s (bands at 18 k-points) and 19 s (bands at 14 k-points) on 4 vCPUs (AMD EPYC).", "Gaussian-process model of a hybrid's correction to the bands, 3 runs: 1 to 3 s each on 4 vCPUs (AMD EPYC), summing to 6 s.", "HSE06+SOC single point with band energies, 2 runs (8 atoms, 4×4×4 k-mesh, light settings): 2.1 min (bands at 14 k-points) and 2.2 min (bands at 18 k-points) on 16 vCPUs (AMD EPYC).", "BoltzTraP2, band interpolation and Boltzmann transport (8 atoms, 16 bands, 274 irreducible k-points): 11 s on 4 vCPUs (AMD EPYC).", "BoltzTraP2, band interpolation and search for valleys (8 atoms, 16 bands, 274 irreducible k-points): 5 s on 4 vCPUs (AMD EPYC).", "Together these used 89 vCPU-minutes."]}}